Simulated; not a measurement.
{"material": "LaSi on Ga₂AsSb(001)", "family": "semiconductors under one contact", "design": {"semiconductor": "Ga2AsSb", "face": "(001)", "contact": "LaSi"}, "name": "LaSi on Ga₂AsSb(001)", "semiconductor": "Ga2AsSb", "semiconductor_face": "(001)", "contact": "LaSi", "contact_structure": "FeB type", "contact_space_group": "Pnma", "spin": "none, so any magnetic order is left out", "terminating_element": null, "segregated_element": null, "method": "Periodic cells of alternating semiconductor and contact, each with two interfaces and its own orientation of the contact, which takes the strain. The learned potential PET-MAD chose each cell's endings and arrangement. Our DFT code then relaxed all but the semiconductor's middle in r²SCAN (PAW, 480 eV). A barrier joins r²SCAN's Fermi level to the bulk's HSE06 band edges through the electrostatic potential in that middle, with spin–orbit coupling in the valence edge. It and the interface energy are means of the cell's two interfaces. The interface energy is against the bulk semiconductor and the strained contact, whose strain energy is the learned potential's, at the chemical potentials given, which are in the middle of any range that is left free, and against the pure element for any added atoms. That with no reservoir has each cell at the potentials that favour it least, of those that the two crystals allow with the difference between the two mixed elements held as given. A relaxation has settled once its forces are under 0.12 eV/Å and the next step promises under 0.03 eV, or once they are under 0.35 eV/Å and two steps have gained under 0.03 eV.", "check_against_measurements": {"summary": "The calculated electron barriers were compared with 84 published values, for cleanly laid metals and a few silicides on 16 semiconductors, and their difference between two semiconductors under one contact was 0.42 eV off (root mean square), or 0.38 eV without two partly finished cases. Diamond, SiC, GaN and ZnO were then set aside, as their barriers had been 0.6 to 1.2 eV off in separate checks of changing the contact, and on the other eleven it was 0.30 eV off, against 0.58 eV for predicting none, with barriers that were 0.16 eV too low on average, and nearly 0.4 eV on ZnS, ZnTe and CdTe. The difference between two contacts on one III–V crystal was worse than predicting none, and so was that between two nitrides or other such compounds on Si or Ge. On Ge, counting a later comparison, six of the seven contacts that were calculated under 0.35 eV measure 0.49 to 0.60. The ordered alloys, InAs, GaSb, AlSb, AlP, BP, BAs, BeTe, CdSe, the polar faces of CdS, compound contacts on any of these but Si and Ge, hole barriers, interface energies and the effect of changing the face are unchecked.", "properties": {"electron barrier": {"bar": "missed, with an error in a change of 0.42 eV, against a bar of 0.40 and 1.50 for predicting no change, once two partly finished cases are counted", "least_change_taken_as_resolved": "0.45 eV"}}, "failed": {"a barrier's change between two contacts on one III–V crystal": "an error in a change of 0.22 eV, against a bar of 0.40 and 0.17 for predicting no change", "a barrier's change between two nitrides or other such compounds on Si or Ge": "an error in a change of 0.36 eV, against a bar of 0.40 and 0.26 for predicting no change"}}, "notes": ["arsenic's chemical potential is against its layers as r²SCAN relaxed them, which lie much further apart than in grey arsenic", "every interface is clean and at 0 K; the search lets the outer 3 to 4 Å of each crystal mix, which for a reactive metal can take up most or all of the contact, as that may be only 11 Å thick", "the search is short and can miss the lowest arrangement, and the barriers have no image lowering or band bending", "the k-mesh is shifted to leave out the zone's centre, so states at a band's very edge aren't sampled; a negative barrier means that the Fermi level lies in the band, and its size is rough", "VASP supplied the band edges' small steps from the k-mesh to the true extrema, and the spin–orbit shift", "the two mixed elements' chemical potentials differ as the energies of formation of GaAs and GaSb do, or as nearly as the contact allows", "Ga₂AsSb is an ordered crystal, which stands for the alloy with equal parts", "a parent compound's calculated gap is 0.2 to 0.4 eV too narrow, so this crystal's is probably narrower than the real alloy's"], "caution": "Some of these results are doubtful; see the notes after them.", "electron_barrier_eV": -0.2, "hole_barrier_eV": 0.61, "hse06_band_gap_eV": 0.41, "interface_energy_J_per_m2": -0.46, "interface_energy_with_no_reservoir_J_per_m2": 0.2, "values_are": "means over the cells", "cells_without_a_result": 0, "barrier_standard_error_eV": 0.08, "barrier_standard_error_is": "from the 0.14 eV by which such a contact's cells usually scatter", "chemical_potentials_against_the_elements_eV": {"Ga": -0.2, "As": -0.63, "Sb": -0.2, "La": -0.8, "Si": -0.8}, "cells": [{"contact_face": "(001)", "contact_strains_percent": [4.1, -1.7], "area_angstrom2": 69.7, "formula": "As20Ga32La22Sb17Si17", "electron_barrier_eV": -0.2, "hole_barrier_eV": 0.61, "interface_energy_J_per_m2": -0.62, "rough_electron_barriers_at_the_semiconductors_upper_and_lower_faces_from_the_field_in_its_middle_eV": [-0.35, -0.05], "k_mesh": [4, 4, 1], "largest_force_eV_per_angstrom": 0.05, "relaxation_settled": true, "thickest_mixed_layer_angstrom": 2.3, "contact_atoms": 39, "contact_atoms_over_3.6_angstrom_from_the_semiconductors": 21, "structure_from_the_learned_potential": {"lattice_angstrom": [[8.351, 0.0, 0.0], [0.0, 8.351, 0.0], [-4.161, -1.22, 40.269]], "species": ["Si", "Si", "La", "La", "Si", "As", "La", "La", "As", "Sb", "As", "As", "La", "La", "Ga", "Ga", "Ga", "Ga", "Sb", "Sb", "Sb", "Sb", "Ga", "Ga", "Ga", "Ga", "As", "As", "As", "As", "Ga", "Ga", "Ga", "Ga", "Sb", "Sb", "Sb", "Sb", "Ga", "Ga", "Ga", "Ga", "As", "As", "As", "As", "Ga", "Ga", "Ga", "Ga", "Sb", "Sb", "Sb", "Sb", "Ga", "Ga", "Ga", "Ga", "As", "As", "As", "As", "Ga", "Ga", "Ga", "Ga", "Sb", "Sb", "Sb", "Sb", "Ga", "Ga", "Ga", "Ga", "As", "As", "As", "As", "La", "La", "La", "La", "Si", "Si", "La", "La", "Si", "Si", "La", "La", "Si", "Si", "Si", "Si", "La", "La", "La", "La", "Si", "Si", "Si", "Si", "La", "La", "La", "La", "Si", "Si"], "cartesian_positions_angstrom": [[6.251, 0.965, -17.576], [2.076, 0.973, -17.512], [4.176, 3.252, -17.009], [8.345, 3.251, -17.006], [6.286, 5.35, -16.037], [2.101, 5.329, -15.874], [4.202, 7.914, -15.468], [8.281, 7.917, -15.465], [6.254, 1.961, -14.457], [2.067, 1.916, -14.412], [6.216, 6.324, -13.885], [2.058, 6.565, -13.713], [4.238, 4.149, -13.378], [8.265, 4.179, -13.38], [6.267, 1.367, -12.036], [2.08, 2.687, -11.674], [6.287, 7.256, -11.617], [2.096, 5.388, -11.491], [4.269, 2.133, -10.348], [8.251, 2.142, -10.339], [4.242, 6.22, -10.239], [8.313, 6.222, -10.227], [4.118, 0.028, -8.705], [0.06, 0.036, -8.699], [4.268, 4.15, -8.616], [8.267, 4.152, -8.605], [6.264, 8.358, -7.353], [6.264, 4.155, -7.185], [2.09, 0.034, -7.277], [2.093, 4.175, -7.33], [6.263, 6.301, -5.902], [6.263, 2.042, -5.887], [2.088, 6.258, -5.92], [2.088, 2.124, -5.902], [8.351, 6.264, -4.326], [0.0, 2.088, -4.326], [4.176, 6.264, -4.326], [4.176, 2.088, -4.326], [0.0, 0.0, -2.748], [0.0, 4.176, -2.748], [4.176, 0.0, -2.748], [4.176, 4.176, -2.748], [6.264, 8.351, -1.374], [6.264, 4.176, -1.374], [2.088, 0.0, -1.374], [2.088, 4.176, -1.374], [6.264, 6.264, 0.0], [6.264, 2.088, 0.0], [2.088, 6.264, 0.0], [2.088, 2.088, 0.0], [8.351, 6.264, 1.579], [0.0, 2.088, 1.579], [4.176, 6.264, 1.579], [4.176, 2.088, 1.579], [0.0, 0.0, 3.158], [0.0, 4.176, 3.158], [4.176, 0.0, 3.158], [4.176, 4.176, 3.158], [6.264, 8.351, 4.531], [6.264, 4.176, 4.531], [2.088, 0.0, 4.531], [2.088, 4.176, 4.531], [6.258, 6.275, 5.829], [6.26, 2.073, 5.97], [2.082, 6.275, 5.829], [2.085, 2.073, 5.97], [4.169, 6.346, 7.393], [8.345, 6.346, 7.393], [-0.004, 1.981, 7.632], [4.172, 1.981, 7.632], [4.175, 4.319, 8.937], [-0.0, 4.318, 8.937], [0.004, 8.133, 9.305], [4.18, 8.133, 9.305], [6.262, 4.438, 10.46], [2.086, 4.439, 10.46], [2.088, 8.268, 11.033], [6.262, 8.268, 11.033], [-0.002, 2.198, 11.115], [4.174, 2.198, 11.116], [-0.004, 6.212, 12.16], [4.172, 6.211, 12.161], [6.257, 3.856, 12.887], [2.081, 3.856, 12.886], [2.086, 0.936, 14.013], [6.261, 0.936, 14.014], [4.168, 3.341, 14.075], [-0.008, 3.341, 14.075], [6.262, 5.199, 15.596], [2.086, 5.2, 15.595], [4.171, 7.55, 15.6], [-0.007, 7.551, 15.601], [6.262, 8.105, 16.936], [2.087, 8.105, 16.932], [4.18, 2.163, 16.997], [-0.001, 2.163, 16.997], [4.178, 6.34, 18.562], [0.003, 6.34, 18.562], [6.265, 3.941, 18.646], [2.088, 3.926, 18.624], [4.187, 3.394, 19.966], [-0.009, 3.394, 19.97], [6.269, 1.02, 19.974], [2.094, 1.022, 19.953], [6.262, 5.196, 21.613], [2.09, 5.208, 21.54], [4.186, 7.56, 21.532], [-0.01, 7.558, 21.532]]}, "structure_relaxed_in_r2scan": {"lattice_angstrom": [[8.351, 0.0, 0.0], [0.0, 8.351, 0.0], [-4.17, -1.337, 40.384]], "species": ["Si", "Si", "La", "La", "Si", "As", "La", "La", "As", "Sb", "As", "As", "La", "La", "Ga", "Ga", "Ga", "Ga", "Sb", "Sb", "Sb", "Sb", "Ga", "Ga", "Ga", "Ga", "As", "As", "As", "As", "Ga", "Ga", "Ga", "Ga", "Sb", "Sb", "Sb", "Sb", "Ga", "Ga", "Ga", "Ga", "As", "As", "As", "As", "Ga", "Ga", "Ga", "Ga", "Sb", "Sb", "Sb", "Sb", "Ga", "Ga", "Ga", "Ga", "As", "As", "As", "As", "Ga", "Ga", "Ga", "Ga", "Sb", "Sb", "Sb", "Sb", "Ga", "Ga", "Ga", "Ga", "As", "As", "As", "As", "La", "La", "La", "La", "Si", "Si", "La", "La", "Si", "Si", "La", "La", "Si", "Si", "Si", "Si", "La", "La", "La", "La", "Si", "Si", "Si", "Si", "La", "La", "La", "La", "Si", "Si"], "cartesian_positions_angstrom": [[6.258, 1.042, -17.581], [2.085, 1.018, -17.566], [4.165, 3.347, -17.161], [8.372, 3.348, -17.164], [6.286, 5.338, -16.086], [2.103, 5.417, -15.893], [4.232, 7.988, -15.512], [8.282, 7.987, -15.509], [6.258, 1.972, -14.332], [2.082, 1.932, -14.589], [6.249, 6.363, -13.905], [2.078, 6.623, -13.71], [4.205, 4.206, -13.572], [8.305, 4.211, -13.575], [6.26, 1.375, -11.94], [2.084, 2.681, -11.772], [6.266, 7.231, -11.598], [2.087, 5.365, -11.52], [4.217, 2.089, -10.327], [8.304, 2.09, -10.326], [4.215, 6.2, -10.231], [8.314, 6.201, -10.229], [4.085, 0.0, -8.703], [0.089, 0.002, -8.702], [4.27, 4.12, -8.638], [8.256, 4.12, -8.636], [6.262, 8.339, -7.372], [6.262, 4.143, -7.186], [2.088, 0.004, -7.243], [2.087, 4.153, -7.34], [6.263, 6.295, -5.912], [6.263, 2.019, -5.902], [2.088, 6.221, -5.921], [2.088, 2.115, -5.907], [8.351, 6.264, -4.326], [0.0, 2.088, -4.326], [4.176, 6.264, -4.326], [4.176, 2.088, -4.326], [0.0, 0.0, -2.748], [0.0, 4.176, -2.748], [4.176, 0.0, -2.748], [4.176, 4.176, -2.748], [6.264, 8.351, -1.374], [6.264, 4.176, -1.374], [2.088, 0.0, -1.374], [2.088, 4.176, -1.374], [6.264, 6.264, 0.0], [6.264, 2.088, 0.0], [2.088, 6.264, 0.0], [2.088, 2.088, 0.0], [8.351, 6.264, 1.579], [0.0, 2.088, 1.579], [4.176, 6.264, 1.579], [4.176, 2.088, 1.579], [0.0, 0.0, 3.158], [0.0, 4.176, 3.158], [4.176, 0.0, 3.158], [4.176, 4.176, 3.158], [6.264, 8.351, 4.531], [6.264, 4.176, 4.531], [2.088, 0.0, 4.531], [2.088, 4.176, 4.531], [6.263, 6.279, 5.856], [6.263, 2.072, 5.97], [2.088, 6.279, 5.856], [2.088, 2.072, 5.97], [4.176, 6.377, 7.422], [8.351, 6.377, 7.422], [0.0, 1.957, 7.579], [4.176, 1.957, 7.579], [4.177, 4.285, 8.894], [0.002, 4.285, 8.894], [0.002, 8.152, 9.354], [4.178, 8.152, 9.354], [6.265, 4.521, 10.494], [2.089, 4.519, 10.491], [2.089, 8.242, 11.091], [6.265, 8.243, 11.085], [0.002, 2.254, 11.102], [4.176, 2.254, 11.102], [0.001, 6.128, 12.245], [4.176, 6.128, 12.245], [6.264, 3.81, 12.854], [2.088, 3.808, 12.855], [2.089, 0.925, 13.971], [6.265, 0.922, 13.965], [4.177, 3.335, 14.067], [0.0, 3.335, 14.068], [6.264, 5.182, 15.593], [2.089, 5.187, 15.592], [4.178, 7.527, 15.577], [0.0, 7.528, 15.579], [6.266, 8.11, 16.998], [2.091, 8.118, 16.998], [4.177, 2.15, 16.983], [0.003, 2.15, 16.983], [4.185, 6.314, 18.593], [-0.006, 6.313, 18.592], [6.266, 3.927, 18.611], [2.09, 3.914, 18.574], [4.193, 3.389, 20.028], [-0.012, 3.388, 20.029], [6.267, 1.001, 20.012], [2.092, 1.002, 19.998], [6.264, 5.171, 21.677], [2.09, 5.206, 21.584], [4.18, 7.543, 21.57], [0.002, 7.542, 21.568]]}}, {"contact_face": "(100)", "contact_strains_percent": [-1.9, -2.7], "area_angstrom2": 69.7, "formula": "As21Ga34La31Sb16Si24", "electron_barrier_eV": -0.14, "hole_barrier_eV": 0.55, "interface_energy_J_per_m2": -0.49, "rough_electron_barriers_at_the_semiconductors_upper_and_lower_faces_from_the_field_in_its_middle_eV": [-0.25, -0.03], "depth_of_the_deepest_atom_whose_bonding_differs_from_the_bulks_angstrom": 3.6, "k_mesh": [4, 2, 1], "largest_force_eV_per_angstrom": 0.105, "relaxation_settled": true, "thickest_mixed_layer_angstrom": 4.4, "contact_atoms": 55, "contact_atoms_over_3.6_angstrom_from_the_semiconductors": 37, "structure_from_the_learned_potential": {"lattice_angstrom": [[4.176, 4.176, 0.0], [-8.351, 8.351, 0.0], [1.769, -4.257, 45.876]], "species": ["Si", "Si", "Si", "Si", "Si", "Si", "La", "La", "La", "La", "La", "As", "As", "As", "As", "As", "Ga", "La", "La", "Ga", "Ga", "Ga", "Sb", "Sb", "Sb", "Sb", "Ga", "Ga", "Ga", "Ga", "As", "As", "As", "As", "Ga", "Ga", "Ga", "Ga", "Sb", "Sb", "Sb", "Sb", "Ga", "Ga", "Ga", "Ga", "As", "As", "As", "As", "Ga", "Ga", "Ga", "Ga", "Sb", "Sb", "Sb", "Sb", "Ga", "Ga", "Ga", "Ga", "As", "As", "As", "As", "Ga", "Ga", "Ga", "Ga", "Sb", "Sb", "Sb", "Sb", "Ga", "La", "Ga", "Ga", "Ga", "Ga", "As", "As", "As", "As", "La", "La", "La", "Ga", "La", "La", "Si", "Si", "Si", "Si", "Si", "Si", "La", "La", "La", "La", "La", "La", "Si", "Si", "Si", "Si", "Si", "Si", "La", "La", "La", "La", "La", "La", "Si", "Si", "Si", "Si", "Si", "Si", "La", "La", "La", "La", "La", "La"], "cartesian_positions_angstrom": [[-3.438, 5.554, -18.712], [-6.226, 8.427, -18.693], [-0.58, 2.736, -18.557], [-3.888, 7.869, -18.207], [1.775, 2.386, -18.052], [-1.092, 5.175, -18.009], [-1.885, 10.08, -17.102], [-3.156, 3.064, -16.9], [-0.096, 0.12, -16.407], [0.308, 3.758, -15.586], [-2.572, 6.848, -15.429], [-3.917, 9.769, -14.888], [-4.604, 4.796, -14.873], [-1.713, 1.671, -14.59], [-6.253, 10.06, -14.227], [-0.806, 5.335, -13.401], [-2.279, 9.198, -13.105], [-3.088, 3.596, -12.699], [1.987, 4.125, -12.033], [-2.038, 6.91, -11.866], [-6.287, 9.287, -11.826], [-6.221, 6.873, -11.629], [-0.152, 2.059, -10.529], [-4.077, 6.225, -10.252], [-4.244, 10.409, -10.293], [0.009, 6.28, -10.136], [-0.073, 0.04, -8.729], [-0.043, 4.078, -8.689], [-4.118, 8.338, -8.658], [-4.096, 4.169, -8.563], [-2.057, 8.391, -7.262], [-6.282, 8.354, -7.354], [2.055, 4.169, -7.308], [-2.044, 4.164, -7.221], [-2.075, 6.296, -5.895], [-6.271, 6.304, -5.912], [-6.263, 10.424, -5.93], [2.081, 6.238, -5.894], [0.0, 6.264, -4.326], [-4.176, 6.264, -4.326], [-4.176, 10.439, -4.326], [0.0, 2.088, -4.326], [-4.176, 4.176, -2.748], [-4.176, 8.351, -2.748], [0.0, 0.0, -2.748], [0.0, 4.176, -2.748], [-2.088, 8.351, -1.374], [-6.264, 8.351, -1.374], [2.088, 4.176, -1.374], [-2.088, 4.176, -1.374], [-2.088, 6.264, 0.0], [-6.264, 6.264, 0.0], [-6.264, 10.439, 0.0], [2.088, 6.264, 0.0], [0.0, 6.264, 1.579], [-4.176, 6.264, 1.579], [-4.176, 10.439, 1.579], [0.0, 2.088, 1.579], [-4.176, 4.176, 3.158], [-4.176, 8.351, 3.158], [0.0, 0.0, 3.158], [0.0, 4.176, 3.158], [-2.088, 8.351, 4.531], [-6.264, 8.351, 4.531], [2.088, 4.176, 4.531], [-2.088, 4.176, 4.531], [-1.869, 6.254, 5.78], [-6.219, 6.146, 6.071], [-6.36, 10.457, 5.873], [1.969, 6.284, 5.928], [-3.814, 6.552, 7.409], [-0.167, 2.14, 7.514], [-0.051, 6.48, 7.642], [-5.005, 10.732, 8.123], [-2.928, 8.996, 8.314], [-6.351, 7.858, 8.685], [-0.199, 4.212, 9.136], [-4.148, 4.67, 9.219], [3.037, 4.771, 9.464], [-1.936, 9.594, 10.695], [-2.218, 4.036, 10.644], [-7.582, 9.004, 11.074], [-3.826, 7.622, 11.086], [1.284, 4.438, 11.158], [-0.728, 6.607, 11.232], [-5.022, 10.606, 11.504], [-0.792, 2.36, 12.786], [-2.6, 8.745, 13.038], [-3.547, 5.257, 13.179], [-6.133, 7.701, 13.272], [-1.313, 7.112, 14.447], [1.406, 4.366, 14.45], [-4.225, 9.952, 14.54], [1.712, 2.01, 14.877], [-0.958, 4.714, 14.89], [-3.74, 7.558, 15.182], [-1.648, 9.651, 16.31], [3.89, 4.122, 16.244], [1.159, 6.865, 16.238], [-2.311, 6.156, 17.425], [-5.163, 8.991, 17.433], [0.432, 3.398, 17.418], [-0.249, 8.268, 18.698], [-3.042, 11.06, 18.702], [2.512, 5.474, 18.688], [-4.848, 6.463, 19.248], [0.694, 0.889, 19.242], [-2.072, 3.659, 19.242], [-2.767, 8.551, 20.516], [2.797, 2.971, 20.513], [0.016, 5.756, 20.511], [-3.462, 5.074, 21.685], [-6.253, 7.855, 21.69], [-0.677, 2.277, 21.686], [-1.385, 7.163, 22.948], [-4.166, 9.942, 22.963], [1.425, 4.356, 22.955], [-3.75, 7.587, 23.518], [1.829, 1.992, 23.532], [-0.94, 4.796, 23.489], [-1.653, 9.7, 24.768], [3.935, 4.067, 24.819], [1.136, 6.888, 24.732], [-2.355, 6.208, 25.894], [-5.103, 8.962, 26.02], [0.424, 3.388, 25.926]]}, "structure_relaxed_in_r2scan": {"lattice_angstrom": [[4.176, 4.176, 0.0], [-8.351, 8.351, 0.0], [1.734, -4.253, 46.048]], "species": ["Si", "Si", "Si", "Si", "Si", "Si", "La", "La", "La", "La", "La", "As", "As", "As", "As", "As", "Ga", "La", "La", "Ga", "Ga", "Ga", "Sb", "Sb", "Sb", "Sb", "Ga", "Ga", "Ga", "Ga", "As", "As", "As", "As", "Ga", "Ga", "Ga", "Ga", "Sb", "Sb", "Sb", "Sb", "Ga", "Ga", "Ga", "Ga", "As", "As", "As", "As", "Ga", "Ga", "Ga", "Ga", "Sb", "Sb", "Sb", "Sb", "Ga", "Ga", "Ga", "Ga", "As", "As", "As", "As", "Ga", "Ga", "Ga", "Ga", "Sb", "Sb", "Sb", "Sb", "Ga", "La", "Ga", "Ga", "Ga", "Ga", "As", "As", "As", "As", "La", "La", "La", "Ga", "La", "La", "Si", "Si", "Si", "Si", "Si", "Si", "La", "La", "La", "La", "La", "La", "Si", "Si", "Si", "Si", "Si", "Si", "La", "La", "La", "La", "La", "La", "Si", "Si", "Si", "Si", "Si", "Si", "La", "La", "La", "La", "La", "La"], "cartesian_positions_angstrom": [[-3.468, 5.504, -18.719], [-6.172, 8.418, -18.686], [-0.591, 2.689, -18.565], [-3.817, 7.848, -18.285], [1.794, 2.399, -18.047], [-1.058, 5.175, -18.05], [-1.927, 10.059, -17.096], [-3.171, 3.046, -16.888], [-0.071, 0.142, -16.442], [0.317, 3.742, -15.591], [-2.589, 6.867, -15.449], [-3.979, 9.749, -14.917], [-4.573, 4.805, -14.874], [-1.696, 1.688, -14.564], [-6.287, 10.037, -14.167], [-0.81, 5.346, -13.39], [-2.247, 9.246, -13.154], [-3.065, 3.588, -12.7], [1.98, 4.157, -12.089], [-2.026, 6.934, -11.856], [-6.293, 9.268, -11.784], [-6.233, 6.842, -11.584], [-0.167, 2.053, -10.492], [-4.071, 6.239, -10.219], [-4.27, 10.408, -10.264], [-0.002, 6.276, -10.127], [-0.086, 0.036, -8.715], [-0.06, 4.086, -8.686], [-4.115, 8.34, -8.637], [-4.095, 4.162, -8.561], [-2.052, 8.402, -7.251], [-6.288, 8.346, -7.344], [2.042, 4.17, -7.3], [-2.049, 4.159, -7.206], [-2.072, 6.298, -5.898], [-6.27, 6.306, -5.904], [-6.265, 10.422, -5.93], [2.078, 6.231, -5.889], [0.0, 6.264, -4.326], [-4.176, 6.264, -4.326], [-4.176, 10.439, -4.326], [0.0, 2.088, -4.326], [-4.176, 4.176, -2.748], [-4.176, 8.351, -2.748], [0.0, 0.0, -2.748], [0.0, 4.176, -2.748], [-2.088, 8.351, -1.374], [-6.264, 8.351, -1.374], [2.088, 4.176, -1.374], [-2.088, 4.176, -1.374], [-2.088, 6.264, 0.0], [-6.264, 6.264, 0.0], [-6.264, 10.439, 0.0], [2.088, 6.264, 0.0], [0.0, 6.264, 1.579], [-4.176, 6.264, 1.579], [-4.176, 10.439, 1.579], [0.0, 2.088, 1.579], [-4.176, 4.176, 3.158], [-4.176, 8.351, 3.158], [0.0, 0.0, 3.158], [0.0, 4.176, 3.158], [-2.088, 8.351, 4.531], [-6.264, 8.351, 4.531], [2.088, 4.176, 4.531], [-2.088, 4.176, 4.531], [-1.878, 6.256, 5.794], [-6.188, 6.13, 6.069], [-6.323, 10.464, 5.881], [1.963, 6.284, 5.918], [-3.817, 6.632, 7.414], [-0.153, 2.149, 7.454], [-0.044, 6.514, 7.613], [-5.044, 10.751, 8.169], [-2.917, 9.093, 8.243], [-6.358, 7.911, 8.649], [-0.241, 4.212, 9.075], [-4.114, 4.717, 9.226], [3.072, 4.856, 9.453], [-1.933, 9.624, 10.66], [-2.201, 3.982, 10.615], [-7.603, 8.984, 11.056], [-3.922, 7.559, 11.008], [1.272, 4.446, 11.054], [-0.76, 6.585, 11.2], [-5.082, 10.602, 11.469], [-0.836, 2.319, 12.813], [-2.662, 8.671, 13.007], [-3.573, 5.242, 13.124], [-6.132, 7.684, 13.216], [-1.266, 7.116, 14.388], [1.394, 4.351, 14.399], [-4.199, 9.985, 14.492], [1.714, 1.976, 14.786], [-0.984, 4.712, 14.817], [-3.756, 7.489, 15.151], [-1.633, 9.666, 16.277], [3.902, 4.149, 16.197], [1.196, 6.883, 16.183], [-2.274, 6.162, 17.427], [-5.145, 8.997, 17.434], [0.457, 3.407, 17.396], [-0.267, 8.23, 18.727], [-3.086, 11.024, 18.716], [2.481, 5.445, 18.698], [-4.825, 6.476, 19.229], [0.707, 0.904, 19.232], [-2.037, 3.673, 19.24], [-2.794, 8.526, 20.539], [2.758, 2.931, 20.549], [-0.002, 5.728, 20.552], [-3.484, 5.053, 21.728], [-6.272, 7.813, 21.727], [-0.705, 2.257, 21.743], [-1.356, 7.201, 23.035], [-4.136, 9.952, 23.056], [1.451, 4.369, 23.052], [-3.769, 7.549, 23.578], [1.805, 1.951, 23.564], [-0.974, 4.784, 23.555], [-1.623, 9.712, 24.888], [3.955, 4.074, 24.911], [1.139, 6.908, 24.845], [-2.325, 6.248, 26.032], [-5.085, 8.992, 26.142], [0.461, 3.391, 26.024]]}}, {"contact_face": "(100)", "contact_strains_percent": [4.1, 3.2], "area_angstrom2": 104.6, "formula": "As30Ga48La34Sb24Si24", "electron_barrier_eV": -0.25, "hole_barrier_eV": 0.66, "interface_energy_J_per_m2": -0.28, "rough_electron_barriers_at_the_semiconductors_upper_and_lower_faces_from_the_field_in_its_middle_eV": [-0.33, -0.16], "k_mesh": [4, 2, 1], "largest_force_eV_per_angstrom": 0.059, "relaxation_settled": true, "thickest_mixed_layer_angstrom": 0.2, "contact_atoms": 58, "contact_atoms_over_3.6_angstrom_from_the_semiconductors": 40, "structure_from_the_learned_potential": {"lattice_angstrom": [[8.351, 0.0, 0.0], [0.0, 12.527, 0.0], [-2.079, -3.432, 40.138]], "species": ["Si", "Si", "Si", "Si", "Si", "Si", "Si", "Si", "La", "La", "La", "La", "La", "La", "La", "La", "As", "As", "As", "As", "As", "As", "Ga", "Ga", "Ga", "Ga", "Ga", "Ga", "Sb", "Sb", "Sb", "Sb", "Sb", "Sb", "Ga", "Ga", "Ga", "Ga", "Ga", "Ga", "As", "As", "As", "As", "As", "As", "Ga", "Ga", "Ga", "Ga", "Ga", "Ga", "Sb", "Sb", "Sb", "Sb", "Sb", "Sb", "Ga", "Ga", "Ga", "Ga", "Ga", "Ga", "As", "As", "As", "As", "As", "As", "Ga", "Ga", "Ga", "Ga", "Ga", "Ga", "Sb", "Sb", "Sb", "Sb", "Sb", "Sb", "Ga", "Ga", "Ga", "Ga", "Ga", "Ga", "As", "As", "As", "As", "As", "As", "Ga", "Ga", "Ga", "Ga", "Ga", "Ga", "Sb", "Sb", "Sb", "Sb", "Sb", "Sb", "Ga", "Ga", "Ga", "Ga", "Ga", "Ga", "As", "As", "La", "La", "As", "As", "As", "As", "La", "La", "La", "La", "La", "La", "La", "La", "Si", "Si", "Si", "Si", "Si", "Si", "Si", "Si", "La", "La", "La", "La", "La", "La", "La", "La", "Si", "Si", "Si", "Si", "Si", "Si", "Si", "Si", "La", "La", "La", "La", "La", "La", "La", "La"], "cartesian_positions_angstrom": [[8.349, 10.699, -17.609], [4.173, 10.7, -17.609], [4.174, 4.562, -17.198], [8.349, 4.562, -17.198], [6.264, 3.164, -16.871], [2.088, 3.164, -16.871], [2.086, 9.479, -16.915], [6.262, 9.479, -16.915], [2.086, 0.08, -16.431], [6.262, 0.08, -16.431], [2.085, 6.167, -15.429], [6.261, 6.166, -15.428], [4.171, 2.546, -14.479], [8.347, 2.546, -14.479], [4.176, 10.081, -14.452], [8.351, 10.081, -14.452], [2.085, 0.012, -13.475], [6.261, 0.012, -13.475], [6.264, 8.28, -13.234], [2.089, 8.28, -13.235], [2.083, 4.255, -13.159], [6.259, 4.255, -13.159], [6.262, 2.055, -11.859], [2.086, 2.055, -11.859], [2.089, 10.469, -11.87], [6.265, 10.469, -11.87], [6.267, 6.296, -11.756], [2.091, 6.296, -11.756], [4.174, 2.075, -10.267], [8.35, 2.074, -10.268], [4.177, 10.461, -10.276], [8.353, 10.461, -10.276], [8.355, 6.274, -10.205], [4.178, 6.274, -10.204], [4.177, 0.003, -8.657], [8.352, 4.183, -8.658], [8.353, 0.003, -8.657], [4.178, 4.183, -8.658], [0.002, 8.359, -8.655], [4.179, 8.359, -8.655], [6.265, 0.002, -7.293], [6.265, 4.159, -7.289], [6.266, 8.379, -7.286], [2.089, 12.53, -7.292], [2.089, 4.16, -7.292], [2.09, 8.377, -7.288], [6.264, 10.448, -5.898], [6.264, 2.09, -5.9], [6.264, 6.268, -5.913], [2.088, 10.447, -5.899], [2.088, 2.091, -5.901], [2.088, 6.268, -5.913], [0.0, 10.439, -4.326], [8.351, 2.088, -4.326], [0.0, 6.264, -4.326], [4.176, 10.439, -4.326], [4.176, 2.088, -4.326], [4.176, 6.264, -4.326], [0.0, 0.0, -2.748], [8.351, 4.176, -2.748], [8.351, 8.351, -2.748], [4.176, 12.527, -2.748], [4.176, 4.176, -2.748], [4.176, 8.351, -2.748], [6.264, 0.0, -1.374], [6.264, 4.176, -1.374], [6.264, 8.351, -1.374], [2.088, 12.527, -1.374], [2.088, 4.176, -1.374], [2.088, 8.351, -1.374], [6.264, 10.439, 0.0], [6.264, 2.088, 0.0], [6.264, 6.264, 0.0], [2.088, 10.439, 0.0], [2.088, 2.088, 0.0], [2.088, 6.264, 0.0], [0.0, 10.439, 1.579], [8.351, 2.088, 1.579], [0.0, 6.264, 1.579], [4.176, 10.439, 1.579], [4.176, 2.088, 1.579], [4.176, 6.264, 1.579], [0.0, 0.0, 3.158], [8.351, 4.176, 3.158], [8.351, 8.351, 3.158], [4.176, 12.527, 3.158], [4.176, 4.176, 3.158], [4.176, 8.351, 3.158], [6.264, 0.0, 4.531], [6.264, 4.176, 4.531], [6.264, 8.351, 4.531], [2.088, 12.527, 4.531], [2.088, 4.176, 4.531], [2.088, 8.351, 4.531], [6.26, 10.441, 5.881], [6.258, 2.11, 5.908], [6.259, 6.243, 5.901], [2.084, 10.441, 5.881], [2.082, 2.11, 5.908], [2.083, 6.243, 5.901], [-0.004, 10.452, 7.481], [4.172, 10.452, 7.481], [-0.008, 2.292, 7.52], [4.17, 2.292, 7.52], [8.346, 6.042, 7.503], [4.172, 6.042, 7.503], [0.004, 8.137, 8.94], [4.18, 8.137, 8.94], [0.003, 0.223, 8.996], [4.179, 0.223, 8.996], [0.003, 4.174, 9.468], [4.179, 4.174, 9.468], [6.267, 8.272, 10.607], [2.092, 8.272, 10.607], [0.003, 10.428, 10.739], [4.178, 10.428, 10.739], [2.09, 0.051, 10.672], [6.266, 0.051, 10.673], [6.265, 4.17, 11.011], [2.089, 4.17, 11.01], [4.179, 6.595, 12.076], [0.003, 6.594, 12.076], [0.003, 1.702, 12.153], [4.179, 1.702, 12.153], [2.091, 10.602, 13.383], [6.267, 10.602, 13.382], [6.271, 4.184, 14.014], [2.096, 4.184, 14.014], [6.267, 7.289, 14.523], [2.091, 7.289, 14.523], [2.093, 1.108, 14.526], [6.269, 1.108, 14.526], [0.006, 12.28, 14.957], [4.182, 12.28, 14.957], [4.183, 6.064, 15.242], [0.007, 6.064, 15.242], [0.003, 9.096, 16.155], [0.005, 2.725, 16.378], [4.179, 9.096, 16.155], [4.181, 2.725, 16.378], [2.095, 12.211, 17.387], [2.097, 5.931, 17.56], [6.27, 12.211, 17.387], [6.272, 5.931, 17.56], [2.094, 9.185, 18.536], [2.094, 2.842, 18.706], [6.27, 9.185, 18.536], [6.27, 2.842, 18.706], [0.004, 10.51, 19.074], [0.006, 4.171, 19.249], [4.18, 10.51, 19.074], [4.181, 4.171, 19.249], [0.006, 7.443, 20.213], [0.006, 1.181, 20.44], [4.182, 7.443, 20.213], [4.182, 1.181, 20.44], [2.092, 10.686, 21.391], [2.094, 4.258, 21.63], [6.267, 10.686, 21.391], [6.27, 4.258, 21.63]]}, "structure_relaxed_in_r2scan": {"lattice_angstrom": [[8.351, 0.0, 0.0], [0.0, 12.527, 0.0], [-2.082, -3.458, 40.335]], "species": ["Si", "Si", "Si", "Si", "Si", "Si", "Si", "Si", "La", "La", "La", "La", "La", "La", "La", "La", "As", "As", "As", "As", "As", "As", "Ga", "Ga", "Ga", "Ga", "Ga", "Ga", "Sb", "Sb", "Sb", "Sb", "Sb", "Sb", "Ga", "Ga", "Ga", "Ga", "Ga", "Ga", "As", "As", "As", "As", "As", "As", "Ga", "Ga", "Ga", "Ga", "Ga", "Ga", "Sb", "Sb", "Sb", "Sb", "Sb", "Sb", "Ga", "Ga", "Ga", "Ga", "Ga", "Ga", "As", "As", "As", "As", "As", "As", "Ga", "Ga", "Ga", "Ga", "Ga", "Ga", "Sb", "Sb", "Sb", "Sb", "Sb", "Sb", "Ga", "Ga", "Ga", "Ga", "Ga", "Ga", "As", "As", "As", "As", "As", "As", "Ga", "Ga", "Ga", "Ga", "Ga", "Ga", "Sb", "Sb", "Sb", "Sb", "Sb", "Sb", "Ga", "Ga", "Ga", "Ga", "Ga", "Ga", "As", "As", "La", "La", "As", "As", "As", "As", "La", "La", "La", "La", "La", "La", "La", "La", "Si", "Si", "Si", "Si", "Si", "Si", "Si", "Si", "La", "La", "La", "La", "La", "La", "La", "La", "Si", "Si", "Si", "Si", "Si", "Si", "Si", "Si", "La", "La", "La", "La", "La", "La", "La", "La"], "cartesian_positions_angstrom": [[8.35, 10.81, -17.66], [4.174, 10.81, -17.66], [4.174, 4.63, -17.284], [8.35, 4.63, -17.284], [6.263, 3.135, -16.97], [2.087, 3.135, -16.97], [2.087, 9.484, -16.908], [6.263, 9.484, -16.908], [2.086, 0.106, -16.364], [6.262, 0.106, -16.364], [2.087, 6.177, -15.497], [6.262, 6.177, -15.497], [4.174, 2.537, -14.58], [8.35, 2.538, -14.58], [4.175, 10.087, -14.502], [8.351, 10.087, -14.502], [2.088, 0.007, -13.419], [6.263, 0.007, -13.419], [6.263, 8.287, -13.242], [2.088, 8.287, -13.243], [2.087, 4.219, -13.2], [6.262, 4.219, -13.2], [6.263, 2.058, -11.833], [2.088, 2.058, -11.833], [2.088, 10.437, -11.835], [6.264, 10.437, -11.835], [6.264, 6.278, -11.797], [2.088, 6.278, -11.797], [4.176, 2.08, -10.248], [8.351, 2.08, -10.248], [4.176, 10.438, -10.25], [8.351, 10.438, -10.25], [8.352, 6.262, -10.231], [4.176, 6.262, -10.231], [4.176, -0.003, -8.665], [8.352, 4.184, -8.664], [8.352, -0.003, -8.665], [4.176, 4.184, -8.664], [0.0, 8.338, -8.662], [4.176, 8.338, -8.662], [6.264, -0.003, -7.286], [6.264, 4.166, -7.286], [6.264, 8.36, -7.284], [2.088, 12.524, -7.286], [2.088, 4.166, -7.286], [2.088, 8.36, -7.284], [6.264, 10.439, -5.905], [6.264, 2.086, -5.907], [6.264, 6.263, -5.913], [2.088, 10.439, -5.905], [2.088, 2.086, -5.907], [2.088, 6.263, -5.913], [0.0, 10.439, -4.326], [8.351, 2.088, -4.326], [0.0, 6.264, -4.326], [4.176, 10.439, -4.326], [4.176, 2.088, -4.326], [4.176, 6.264, -4.326], [0.0, 0.0, -2.748], [8.351, 4.176, -2.748], [8.351, 8.351, -2.748], [4.176, 12.527, -2.748], [4.176, 4.176, -2.748], [4.176, 8.351, -2.748], [6.264, 0.0, -1.374], [6.264, 4.176, -1.374], [6.264, 8.351, -1.374], [2.088, 12.527, -1.374], [2.088, 4.176, -1.374], [2.088, 8.351, -1.374], [6.264, 10.439, 0.0], [6.264, 2.088, 0.0], [6.264, 6.264, 0.0], [2.088, 10.439, 0.0], [2.088, 2.088, 0.0], [2.088, 6.264, 0.0], [0.0, 10.439, 1.579], [8.351, 2.088, 1.579], [0.0, 6.264, 1.579], [4.176, 10.439, 1.579], [4.176, 2.088, 1.579], [4.176, 6.264, 1.579], [0.0, 0.0, 3.158], [8.351, 4.176, 3.158], [8.351, 8.351, 3.158], [4.176, 12.527, 3.158], [4.176, 4.176, 3.158], [4.176, 8.351, 3.158], [6.264, 0.0, 4.531], [6.264, 4.176, 4.531], [6.264, 8.351, 4.531], [2.088, 12.527, 4.531], [2.088, 4.176, 4.531], [2.088, 8.351, 4.531], [6.264, 10.439, 5.895], [6.263, 2.103, 5.923], [6.264, 6.247, 5.893], [2.088, 10.439, 5.895], [2.088, 2.103, 5.923], [2.088, 6.247, 5.893], [0.0, 10.463, 7.471], [4.176, 10.463, 7.471], [-0.0, 2.262, 7.525], [4.176, 2.262, 7.525], [8.352, 6.057, 7.466], [4.176, 6.057, 7.466], [0.003, 8.151, 8.9], [4.178, 8.151, 8.9], [0.003, 0.21, 9.044], [4.179, 0.21, 9.043], [0.002, 4.189, 9.41], [4.178, 4.189, 9.41], [6.266, 8.216, 10.528], [2.09, 8.217, 10.528], [0.002, 10.435, 10.737], [4.178, 10.435, 10.737], [2.09, 0.111, 10.765], [6.266, 0.111, 10.765], [6.266, 4.173, 10.972], [2.09, 4.173, 10.972], [4.179, 6.594, 12.055], [0.003, 6.594, 12.055], [0.003, 1.754, 12.174], [4.179, 1.754, 12.174], [2.091, 10.728, 13.333], [6.267, 10.728, 13.332], [6.267, 4.202, 13.94], [2.091, 4.202, 13.94], [6.268, 7.33, 14.486], [2.092, 7.33, 14.486], [2.091, 1.157, 14.586], [6.267, 1.157, 14.586], [0.004, 12.261, 15.025], [4.18, 12.261, 15.025], [4.179, 6.027, 15.264], [0.004, 6.027, 15.264], [0.003, 9.12, 16.17], [0.004, 2.768, 16.491], [4.179, 9.12, 16.17], [4.18, 2.768, 16.491], [2.092, 12.198, 17.42], [2.092, 5.962, 17.572], [6.268, 12.198, 17.42], [6.268, 5.962, 17.572], [2.092, 9.1, 18.58], [2.092, 2.838, 18.818], [6.267, 9.1, 18.58], [6.268, 2.838, 18.818], [0.004, 10.529, 19.126], [0.005, 4.257, 19.348], [4.18, 10.53, 19.126], [4.18, 4.257, 19.348], [0.004, 7.434, 20.374], [0.004, 1.19, 20.538], [4.18, 7.434, 20.374], [4.18, 1.19, 20.538], [2.092, 10.656, 21.443], [2.092, 4.271, 21.777], [6.268, 10.656, 21.443], [6.268, 4.271, 21.777]]}}], "notes_on_the_results": {"notes": ["in cells 1, 2 and 3 the two interfaces together are rich in the semiconductor's anions, as the search could choose among a face's endings and add atoms; a real contact with fewer to draw on could have another barrier", "at electron barriers under 0.19 eV the Fermi level is inside r²SCAN's own conduction band, whose electrons may hold the barrier up", "in 2 of its 3 cells the two crystals have mixed, so the interface isn't abrupt: the barrier there is that of the mixed layer found, and not of the contact's own crystal and face, and the interface energy includes the heat of that reaction, as far as this thin cell and short search let it go", "the search could add or remove atoms at the chemical potentials given, as if from a reservoir, and the interface energy includes what that gained; had the two crystals been their only source, with pure elements left over or the alloy's proportions shifted, the same cells would give 0.20 J/m², or less if those elements reacted in turn", "along (001) this ordered alloy is a stack of pure planes, and the search tried only three of each face's four endings, so which parent compound's layer meets the contact, and a surplus of up to a plane, may come from that limit or from only a slight preference"]}, "run_times": ["structure search with the learned potential PET-MAD, 3 runs (108 to 160 atoms): 470 to 693 s each on 16 vCPUs (AMD EPYC).", "r²SCAN relaxation in our DFT code, 3 runs (108 to 160 atoms): 125 to 381 s each on 16 vCPUs (AMD EPYC).", "r²SCAN single point in our DFT code (108 atoms): 1,068 s on 16 vCPUs (AMD EPYC).", "r²SCAN single point in our DFT code (126 atoms): 158 s on 16 vCPUs (AMD EPYC).", "r²SCAN single point in our DFT code (160 atoms): 136 s on 60 vCPUs (Intel Xeon)."]}